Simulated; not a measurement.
{"formula": "Li4GeS4", "space_group": "Pnma", "property": "relaxed structure and ground state", "method": {"name": "rev-vdW-DF2", "program": "VASP 6.6.1", "in_general": "The crystal is relaxed with density functional theory in VASP, a plane-wave PAW code, using rev-vdW-DF2, a nonlocal van der Waals functional, with spin. DFT starts from a learned potential's guess (PET-MAD or PET-OMat) where that lies near the starting structure, and from the starting structure too where the guess goes far. A few collinear magnetic orders are tried wherever a moment survives, and the relaxation keeps the starting symmetry unless such an order lowers it. All this is at 0 K, for perfectly ordered crystals, without zero-point energy, spin–orbit coupling or a Hubbard U. VASP gives the energies, forces and stresses, and our own optimiser moves the atoms and the cell, with the stress corrected for the finite cutoff."}, "values": {"volume_Å3_per_atom": 18.53, "density_g_per_cm3": 2.28, "formation_energy_eV_per_atom": -1.128, "band_gap_eV": 2.35, "least_direct_gap_eV": 2.45, "magnetic_order": "none"}, "structure": {"cell": {"a": 14.04, "b": 7.722, "c": 6.154}, "sites": [["Li", "4a", 0, 0, 0], ["Li", "4c", 0.0878, 0.25, 0.3736], ["Li", "8d", 0.1777, 0.5008, 0.8136], ["Ge", "4c", 0.4108, 0.25, 0.8533], ["S", "4c", 0.0631, 0.25, 0.7693], ["S", "4c", 0.4149, 0.25, 0.2155], ["S", "8d", 0.157, 0.5115, 0.2187]], "relaxed_in": "rev-vdW-DF2", "starting_structure": "a measured one from the Crystallography Open Database", "before_relaxation": {"space_group": "Pnma", "cell": {"a": 14.034, "b": 7.755, "c": 6.15}, "sites": [["Li", "4a", 0, 0, 0], ["Li", "4c", 0.0873, 0.25, 0.3685], ["Li", "8d", 0.1768, 0.5027, 0.8003], ["Ge", "4c", 0.4108, 0.25, 0.8506], ["S", "4c", 0.061, 0.25, 0.7685], ["S", "4c", 0.4129, 0.25, 0.2034], ["S", "8d", 0.1572, 0.5149, 0.2242]]}}, "measured": ["Measured at an unlisted temperature: a = 14.034 Å, b = 7.755 Å and c = 6.150 Å (Solid State Ionics 154, 789, 2002; COD 1531922). The relaxed volume is 0.3% smaller. In the measured cell, the relaxed fractional coordinates put every atom within 0.09 Å of its measured place."], "notes_on_the_results": {"notes": ["Relaxed Li₄GeS₄: space group Pnma, 36 atoms in the primitive cell, 18.53 Å³ per atom, 2.28 g/cm³", "Neighbours: Li1 has 6 S (2 at 2.55, 2 at 2.58 and 2 at 2.87 Å) and 2 Li at 2.75 Å [LiS₆ octahedron, uneven bonds, angles 87 to 93°]. Li2 and Li3 have 4 S at 2.40 to 2.53 Å [LiS₄, with angles of 93 to 124°]. Ge has 4 S (3 at 2.23 and 1 at 2.27 Å) [GeS₄ tetrahedron, angles 106 to 112°]. S1 has 1 Ge at 2.27 Å and 5 Li (1 at 2.46, 2 at 2.53 and 2 at 2.55 Å). S2 has 1 Ge at 2.23 Å and 5 Li (2 at 2.40, 1 at 2.49 and 2 at 2.87 Å). S3 has 1 Ge at 2.23 Å and 4 Li at 2.40 to 2.58 Å. The shortest Li–Ge distance is 3.00 Å.", "Formation energy: −1.128 eV per atom, from bcc Li (space group Im-3m), Ge (space group Fd-3m) and orthorhombic S₈ (space group Fddd).", "Magnetism: no moments survive from a start with parallel spins.", "Band gap (rev-vdW-DF2): 2.35 eV, indirect, from Γ to a point near k = (0, 0, 0.33). The least direct gap is 2.45 eV, at Γ. Here k is in the reciprocal axes of the conventional cell."]}, "run_times": {"this_calculation": ["The learned potential PET-MAD, first guess at the structure, which DFT may not use (36 atoms): 14 s on 4 vCPUs (Intel Xeon).", "VASP, rev-vdW-DF2 single point, 2 runs (36 atoms): 96 s (8 k-points, spin-polarised, light settings) and 2.3 min (36 k-points) on 32 vCPUs.", "The learned potential PET-OMat, finite-difference Hessian to precondition DFT's relaxation (36 atoms): 11 s on 4 vCPUs (Intel Xeon).", "VASP, rev-vdW-DF2 relaxation (36 atoms, 8 k-points, 3 steps): 3.7 min on 32 vCPUs (Intel Xeon).", "VASP, rev-vdW-DF2 single point with band energies (36 atoms, 18 k-points, bands at 62 k-points): 8.0 min on 32 vCPUs (AMD EPYC).", "Together these used 8.3 vCPU-hours."]}}